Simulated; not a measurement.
{"formula": "CaHgSn", "space_group": "P6_3mc", "property": "phonon-limited electrical resistivity", "method": {"name": "Harmonic phonons and their coupling to the electrons by linear response in r²SCAN, without spin–orbit coupling, and then the Boltzmann equation, whose result our own script scales to the converged plasma energy", "program": "dft", "known_error": "In our tests it gave 0.35 to 1.6 times the measured resistivities of 37 compounds, and typically 0.85 times."}, "notes": ["The mesh of phonons stands for a supercell 15 Å wide. The electrons' smearing of 0.4 eV, with which the phonons were calculated, can hide a weak charge-density wave. For the sums over the Fermi surface, the phonons and their coupling were interpolated onto a much denser mesh.", "The resistivity that is given without an axis is the inverse of the conductivity's mean over directions, the mean free path is a mean too, and the plasma energy a root mean square.", "The wire is a square one along the best of three directions at right angles, whose walls scatter every electron diffusely. Wires in other directions may differ: in our two tests on cubic metals, they gave up to 7% more in NiAl, and about twice as much in ReO₃.", "Spin–orbit coupling is left out, which may matter with Hg.", "In our tests on 20 superconductors, λ in r²SCAN was typically 1.5 times the value inferred from experiment."], "values": {"resistivity_300K_microohm_cm": 69, "resistivity_by_axis_300K_microohm_cm": {"a": 56, "c": 120}, "resistivity_rise_300K_percent_per_K": 0.35, "resistivity_77K_microohm_cm": 14, "resistivity_of_8nm_wire_along_best_of_three_axes_300K_microohm_cm": 150, "current_weighted_mean_free_path_300K_nm": 23, "drude_lifetime_300K_fs": 29, "electronic_thermal_conductivity_by_wiedemann_franz_300K_W_per_m_K": 11, "plasma_energy_eV": 1.6, "plasma_energy_by_axis_eV": {"a": 1.8, "c": 1.1}, "root_mean_square_fermi_speed_1e6_m_per_s": 0.44, "states_of_both_spins_at_fermi_level_per_eV_per_atom": 0.13, "electron_phonon_coupling_lambda": 0.18, "transport_electron_phonon_coupling": 0.2, "phonon_energy_below_which_half_of_the_transport_coupling_lies_meV": 8.1, "phonon_energy_below_which_half_of_the_resistivity_at_77K_lies_meV": 6.6}, "structure": {"cell": {"a": 4.834, "c": 7.809}, "sites": [["Ca", "2a", 0, 0, 0], ["Hg", "2b", "1/3", "2/3", 0.1854], ["Sn", "2b", "1/3", "2/3", 0.7873]], "relaxed_in": "r²SCAN", "starting_structure": "a calculated one from the Materials Project"}, "ground_state": {"method": "r²SCAN", "program": "dft", "energy_above_hull_meV_per_atom": 0, "magnetic_order": "none"}, "notes_on_the_results": {"notes": ["In μΩ cm, the resistivity is 1207 times the transport coupling, λ_tr, over the square of the plasma energy in eV, times 0.98 for how fully 300 K excites the phonons, and times 0.70 for the rest: the current favours the states that scatter least, and the bands change within kT of the Fermi level. The rise with temperature and the value at 77 K are by Ziman's formula, which at 77 K lay 10 to 80% above the full Boltzmann equation in our tests.", "The mean free path isn't scaled to the converged plasma energy, and its convergence with the mesh for the Fermi surface wasn't checked. With an eighth of the points on the mesh for the Fermi surface, the resistivity comes out within 1%, and the wire's differs by 1%. The density of states on the mesh for the Fermi surface is 4% above the converged one, so λ is probably about as much too high. The figure that is given for the states at the Fermi level is the converged one, and not the mesh's. The phonons' own mesh wasn't refined. At q = (0.5, 0, 0) and q = (0.5, 0, 0.5) in the reciprocal axes of the cell that is given, where a distortion would double the primitive cell, the phonons are merely interpolated, so an instability there could be missed."]}, "run_times": {"this_property": ["r²SCAN single point, 2 runs (6 atoms): 5 s (75 k-points) and 12 s (700 k-points) on 4 vCPUs (AMD EPYC).", "r²SCAN relaxation (6 atoms, 320 k-points, 2 steps): 11 s on 4 vCPUs (AMD EPYC).", "r²SCAN DFPT electron–phonon coupling with its ground state, Boltzmann resistivity and Eliashberg equations (6 atoms, 144 k-points, 18-point q-mesh, 3,888-point fine k- and q-mesh): 18 min on 16 vCPUs (AMD EPYC).", "Together these used 4.8 vCPU-hours."]}}